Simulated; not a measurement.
{"material": "amorphous Ge₃₇Te₃₀S₁₉Se₁₄", "family": "selector and phase-change alloys", "design": {"base": "Ge", "second": "S", "second_percent": 19, "third": "Se", "third_percent": 14, "fourth": "Te", "fourth_percent": 30}, "nominal_atomic_percent": {"Ge": 37.0, "S": 19.0, "Se": 14.0, "Te": 30.0}, "method": "A learned potential (a NEP) cooled 6 melts of about 100 atoms (starting temperature 1200 K) at 0.7 K/ps, under 0.3 GPa, and another, PET-MAD, annealed them. r²SCAN+rVV10 then relaxed each glass's atoms and volume at 0 K. The melts were cooled under a load, which was chosen to bring six trial glasses near their measured densities. So fast a quench leaves more disorder than a real glass has, and the composition may really crystallise or unmix. VASP then calculated the cells in r²SCAN+rVV10 at one k-point, without spin. A cell counts as relaxed if no force is over 0.15 eV/Å. A learned potential proposes how the ions follow a strain or a field, and directions in which it slides are pinned. That can leave one cell's modulus a fifth too high. The moduli are Voigt's averages, an upper bound. Neighbours are counted within 0.4 Å of the sum of their covalent radii but not across four-membered rings, and their means are over the atoms. The mean bond length averages each kind of bond's median. The formation energy is from the elements' crystals and molecules, whose runs had their own cutoff and k-meshes, with no correction. The electrons' responses are plain r²SCAN's. The spectrum is of independent electrons on a finer mesh, with the empty bands raised by HSE06's shift. Tauc's line is fitted where α is 100,000 to 400,000 per cm. The index is at 1550 nm, from that spectrum alone. The index leaves out the defects' absorption, below the Tauc gap or under 0.25 eV in r²SCAN. A nearly gapless cell's index can be a fifth from the others'.", "check_against_measurements": {"summary": "Against measurements on chalcogenide films and glasses, this method's mean error, and its root-mean-square error in a change, were: density 3% low and 4% (32 cases, and 1 with no value); Young's modulus 14% low and 20% (32 cases); index 7% high and 11% (18 cases); dielectric constant κ 4% high and 24% (8 cases, and 2 with no value); Tauc gap 22% low and 29% (27 cases). Over amorphous materials of all sorts, they were 1% high and 2% for 50 bond lengths, and 1% high and 13% for 53 coordination numbers. Between like materials the Tauc gap did no better than predicting no change. There were too few cases to judge dielectric constant κ. No formation energy or thermal conductivity was compared.", "properties": {"density": {"bar": "met", "least_change_taken_as_resolved": "10%"}, "Young's modulus": {"bar": "missed, with an error in a change of 20%, against a bar of 13% and 44% for predicting no change", "least_change_taken_as_resolved": "22%"}, "refractive index": {"bar": "missed, with an error in a change of 11%, against a bar of 3.5% and 22% for predicting no change", "least_change_taken_as_resolved": "13%"}, "mean bond length": {"bar": "missed, with an error in a change of 2.7% among films, against a bar of 2% and 22% for predicting no change", "least_change_taken_as_resolved": "4%"}, "mean coordination number": {"bar": "missed, with an error in a change of 13% (15% among films), against a bar of 10% and 69% for predicting no change", "least_change_taken_as_resolved": "17%"}}, "failed": {"Tauc gap, between like materials": "an error in a change of 29%, against a bar of 9% and 24% for predicting no change"}}, "remarks": ["Tauc's line is fitted to the cells' mean r²SCAN spectrum of independent electrons, raised by that much, where α is 100,000 to 400,000 cm⁻¹."], "density_g_per_cm3": {"mean": 4.48, "standard_error": 0.033, "cells": 6}, "youngs_modulus_gpa": {"mean": 20.881, "standard_error": 1.621, "cells": 6}, "refractive_index": {"mean": 3.224, "standard_error": 0.015, "cells": 4}, "static_dielectric_constant": {"mean": 15.079, "standard_error": 0.336, "cells": 4}, "tauc_gap_ev": {"mean": 0.92, "standard_error": 0.043, "cells": 4}, "mean_coordination": {"mean": 2.73, "standard_error": 0.011, "cells": 6}, "mean_bond_length_angstrom": {"mean": 2.473, "standard_error": 0.003, "cells": 6}, "formation_energy_ev_per_atom": {"mean": -0.096, "standard_error": 0.004, "cells": 6}, "reuss_lower_bound_on_youngs_modulus_gpa": 19.233, "neighbours": {"Ge": {"Ge": {"number": 0.369, "median_distance_angstrom": 2.528}, "S": {"number": 1.068, "median_distance_angstrom": 2.254}, "Se": {"number": 0.784, "median_distance_angstrom": 2.391}, "Te": {"number": 1.491, "median_distance_angstrom": 2.634}}, "S": {"Ge": {"number": 2.079, "median_distance_angstrom": 2.254}}, "Se": {"Ge": {"number": 2.071, "median_distance_angstrom": 2.391}, "Te": {"number": 0.036, "median_distance_angstrom": 2.571}}, "Te": {"Ge": {"number": 1.839, "median_distance_angstrom": 2.634}, "Te": {"number": 0.367, "median_distance_angstrom": 2.795}}}, "spectrum": {"note": "Near and below the gap it includes the defect states that so fast a quench leaves.", "photon_energy_ev": [0.4, 0.9, 1.4, 1.9, 2.4, 2.9, 3.4, 3.9], "epsilon_2": [0.0, 0.684, 2.423, 5.108, 6.959, 7.899, 8.435, 8.892]}, "notes_on_the_results": {"remarks": ["HSE06's highest filled and lowest empty levels at Γ, which may be a defect's, lie 0.86, 0.89, 0.98, 1.11 eV apart in the cells. It puts the six levels on each side of the gap 0.41 eV further apart, on average, than r²SCAN does.", "The cells' own indices are 3.189, 3.236, 3.214, 3.258, and those cells' mean density is 4.465 g/cm³."]}, "run_times": ["melt and quench on a learned NEP in LAMMPS, and an anneal on PET-MAD-S 1.6, 6 runs (100 atoms): 818 to 1,587 s each on 4 vCPUs (AMD EPYC, Intel Xeon).", "r²SCAN+rVV10 relaxation in VASP, 6 runs (100 atoms): 621 to 2,519 s each on 16 vCPUs (AMD EPYC, Intel Xeon).", "r²SCAN response to a field in VASP, 4 runs (100 atoms): 3,131 to 3,738 s each on 16 vCPUs (AMD EPYC).", "r²SCAN+rVV10 force constants in VASP, 4 runs (100 atoms): 487 to 947 s each on 16 vCPUs (AMD EPYC, Intel Xeon).", "r²SCAN+rVV10 elastic constants in VASP, 6 runs (100 atoms): 901 to 1,312 s each on 16 vCPUs (AMD EPYC).", "HSE06 levels in VASP, 4 runs (100 atoms): 191 to 265 s each on 16 vCPUs (AMD EPYC, Intel Xeon).", "r²SCAN optical spectrum in VASP, 4 runs (100 atoms): 448 to 1,110 s each on 16 vCPUs (AMD EPYC, Intel Xeon)."]}